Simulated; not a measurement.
{"formula": "Pb2SnAs2S6", "space_group": "P-3", "property": "effective masses", "method": {"name": "r²SCAN+rVV10 without spin–orbit coupling or phonons, as the bare bands' conductivity masses, averaged over each edge's carriers at 300 K", "program": "The DFT code and BoltzTraP2 26.3.1", "known_error": "Without spin–orbit coupling, masses in compounds of Tl, Pb, Bi, Po or At can be far off, and in our tests on two lead chalcogenides were about four times the measured ones or more."}, "notes": ["A carrier's mass is the harmonic mean over directions.", "The distance to the next band is the least at one k-point, among the states within 0.1 eV of the edge.", "Spin–orbit coupling on its heavy atoms can change the masses markedly.", "Coordinates of k are in the reciprocal axes of the conventional cell.", "The remaining notes are on the crystal's structure and ground state.", "Without spin–orbit coupling, the gap in r²SCAN+rVV10 of a compound of Pb, Bi or Po can be far wider than the real one, as it is in PbTe and Bi₂Te₃.", "With spin–orbit coupling a gap in r²SCAN+rVV10 is usually too narrow, so it needn't be nearer the real one than the gap without."], "values": {"electron_mass_mₑ": 0.75, "electron_masses_by_direction_mₑ": {"in the ab plane": 0.75, "along c": 0.76}, "electron_density_of_states_mass_mₑ": 4.0, "effective_density_of_conduction_states_at_300_K_per_cm3": 2e+20, "conduction_bottom_at": "near k = (0.08, 0.21, 0.49)", "distance_to_the_next_conduction_band_eV": 0.0, "hole_mass_mₑ": 0.36, "hole_masses_by_direction_mₑ": {"in the ab plane": 0.33, "along c": 0.43}, "hole_density_of_states_mass_mₑ": 0.35, "effective_density_of_valence_states_at_300_K_per_cm3": 5.2e+18, "valence_top_at": "Γ", "distance_to_the_next_valence_band_eV": 1.14}, "structure": {"cell": {"a": 6.931, "c": 6.757}, "sites": [["Pb", "2d", "1/3", "2/3", 0.3862], ["Sn", "1a", 0, 0, 0], ["As", "2d", "1/3", "2/3", 0.8959], ["S", "6g", 0.0957, 0.3548, 0.729]], "relaxed_in": "r²SCAN+rVV10", "starting_structure": "a calculated one from the Alexandria database"}, "ground_state": {"method": "r²SCAN+rVV10", "program": "dft", "energy_above_hull_meV_per_atom": 78, "magnetic_order": "none"}, "notes_on_the_results": {"notes": ["The conduction band comes within 0.02 eV of its bottom at a point near k = (0.57, −0.21, 0.03) too."]}, "run_times": {"this_property": ["r²SCAN+rVV10 single point with band energies, 6 runs (11 atoms, 96 k-points): from 5 s (bands at 36 k-points) to 19 s (bands at 256 k-points) on 16 vCPUs, summing to 81 s.", "r²SCAN+rVV10 single point with band energies (11 atoms, 96 k-points, bands at 1 k-point): 11 s on 4 vCPUs (Intel Xeon).", "BoltzTraP2, band interpolation and Boltzmann transport (11 atoms, 5 bands, 775 irreducible k-points): 19 s on 4 vCPUs (AMD EPYC).", "Together these used 24 vCPU-minutes."]}}